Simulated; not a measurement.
{"formula": "Ni3S4", "space_group": "Fd-3m", "property": "electric field gradients and quadrupole couplings", "method": {"name": "r²SCAN", "program": "our DFT code", "known_error": "In our tests on 74 crystals, none a known magnet or with a U, 83 quadrupole couplings lay typically 10% from the measured ones, but small ones can be far off, and in four salts with nearly degenerate d orbitals Fe's Mössbauer splittings were mostly 1.6 to 3 times too large."}, "notes": ["The gradients are for atoms at rest. Vzz is the tensor's principal value of largest size. A coupling is the size of eQVzz/h, for the isotope's tabulated quadrupole moment Q (Stone, IAEA, INDC(NDS)-0833, 2021). A site's number counts its element's sites in the structure's order.", "The gradients are those of the magnetic state, whose order, uneven filling of the orbitals or slight distortion can give a site a gradient or an asymmetry that the structure's symmetry forbids. Where it makes a site's atoms differ, the largest is given. An NQR line leaves out the hyperfine field of that order, which would split it.", "The remaining notes are on the crystal's structure and ground state.", "Without a U, r²SCAN can turn an insulating sulfide or selenide with moments into a metal, as r²SCAN did GaV₄S₈ in our tests, though most such metals had no gap in HSE06 either."], "caution": "Some of these results are doubtful; see the notes after them.", "values": {"sites": {"Ni1": {"Vzz_1e21_V_per_m2": 0.0}, "Ni2": {"Vzz_1e21_V_per_m2": -2.39, "asymmetry": 0.0, "isotope": "61Ni", "quadrupole_coupling_size_MHz": 9.36, "highest_NQR_line_MHz": 4.68}, "S": {"Vzz_1e21_V_per_m2": 0.28, "asymmetry": 0.0, "Vzz_axis": "along ⟨111⟩ (towards a neighbouring Ni)", "isotope": "33S", "quadrupole_coupling_size_MHz": 0.471, "highest_NQR_line_MHz": 0.235}}}, "structure": {"origin_choice": 2, "cell": {"a": 9.42}, "sites": [["Ni", "8a", 0.125, 0.125, 0.125], ["Ni", "16d", 0.5, 0.5, 0.5], ["S", "32e", 0.2582, 0.2582, 0.2582]], "relaxed_in": "r²SCAN", "starting_structure": "a measured one from the Crystallography Open Database"}, "ground_state": {"method": "r²SCAN", "program": "our DFT code", "energy_above_hull_meV_per_atom": 0, "magnetic_order": "ferrimagnetic"}, "notes_on_the_results": {"notes": ["Among the atoms of S, Vzz lies along 4 different directions.", "By Löwdin's projections, S's p orbital along the axis of Vzz holds 1.53 electrons, and the two across it 1.53 each on average. These counts move charge from anions to cations, so they compare only between sites with like neighbours, and to about 0.03 electron. In our tests an imbalance of under 0.2 electron followed the gradient poorly.", "The gradient at Ni2 is less sure than the known error says. In our repeats of gradients over 0.3 × 10²¹ V/m² that passed our other checks, our DFT code's and VASP's sizes differed by over a quarter at 17 of 48 sites of Ni and 12 of 44 of Ir, against 4% of all others.", "At Ni2, a coarser mesh of k-points may change the gradient by up to a quarter, or by 0.04 × 10²¹ V/m² where it is small.", "The remaining notes are on the crystal's structure and ground state.", "DFT often gives a metal weak moments that the real one lacks, so this one's may not be real."]}, "run_times": {"this_property": ["Our DFT code, r²SCAN single point with electric field gradients (14 atoms, 1,024 k-points, spin-polarised): 19 s on 16 vCPUs (AMD EPYC).", "Our DFT code, r²SCAN single point with electric field gradients (14 atoms, 432 k-points, spin-polarised): 35 s on 4 vCPUs (AMD EPYC).", "Our DFT code, r²SCAN single point (14 atoms, 432 k-points, spin-polarised): 44 s on 4 vCPUs (AMD EPYC).", "Together these used 10 vCPU-minutes."]}}